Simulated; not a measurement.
{"formula": "Nb2NiSe4S2", "space_group": "C2/m", "property": "orbital make-up of the electronic states", "method": {"name": "r²SCAN+rVV10, with Löwdin's projections of the states", "program": "our DFT code", "known_error": "In our tests on 61 crystals, our DFT code and VASP agreed within 0.05 eV on a centre and 1 point on a share nine times in ten, but another choice of orbitals often changes a share by 10 to 60% of itself, and typically moves a centre by 0.1 eV, or by 0.3 for an early metal's d and 0.7 for a metal's p."}, "notes": ["Our DFT code projects the states on free atoms' orbitals, made orthogonal by Löwdin's method, and our own script averages over energy, so counts and shares are approximate.", "A shell's centre is the mean energy of the middle 80% of its filled states, over all its element's atoms, and its marks are the means around their 10% and 90% points. Its count includes its share of the bonds, so a formally empty shell has one too.", "Energies are from the Fermi level, and states are counted down to −12 eV, or −17 for Nb 4d, Se 4p and S 3p. A shell may have gaps between its marks, so its centre is a mean and needn't be a level. Weight in a distant band can pull a mark far out, and the centre too.", "Densities of states are of both spins, and are converged to about 5%, except beside narrow peaks and in dips. Those at the Fermi level are averaged over about 0.1 eV, so beside a steep edge they take in its tail.", "The rest of the states lies in shells that aren't named, such as most elements' outer s, or in no orbital, as between the atoms. Most metals' empty p shells aren't projected on, so their neighbours' counts and shares take in part of that weight.", "These states are calculated without spin–orbit coupling, which would split Se 4p."], "structure": {"cell": {"a": 12.35, "b": 3.347, "c": 10.033, "beta": 116.37}, "sites": [["Ni", "2a", 0, 0, 0], ["Nb", "4i", 0.3268, 0, 0.7198], ["Se", "4i", 0.0036, 0, 0.7703], ["Se", "4i", 0.3411, 0, 0.4555], ["S", "4i", 0.1968, 0, 0.1141]], "relaxed_in": "r²SCAN+rVV10", "starting_structure": "a calculated one from the Open Quantum Materials Database"}, "values": {"filled_shells": {"Ni 3d": {"electrons_per_atom": 8.7, "centre_eV": -2.07, "lower_mark_eV": -4.3, "upper_mark_eV": -1.0}, "Nb 4d": {"electrons_per_atom": 4.0, "centre_eV": null, "lower_mark_eV": null, "upper_mark_eV": -1.0}, "Se 4p": {"electrons_per_atom": 4.3, "centre_eV": -3.12, "lower_mark_eV": -5.4, "upper_mark_eV": -1.0}, "S 3p": {"electrons_per_atom": 4.4, "centre_eV": -3.69, "lower_mark_eV": -5.6, "upper_mark_eV": -1.4}}, "states_at_the_fermi_level_per_eV_per_atom": 0.16, "mean_states_per_eV_per_atom_in_ranges_from_the_fermi_level": {"−1.5 to 0 eV": 0.7, "−0.3 to 0 eV": 0.2, "0 to 0.3 eV": 0.15, "0 to 1.5 eV": 0.39}, "shares_at_the_fermi_level_percent": {"Nb 4d": 53, "Se 4p": 21, "Ni 3d": 10, "S 3p": 8, "the rest": 8}, "states_at_the_fermi_level_per_eV_per_atom_of_its_element": {"Ni 3d": 0.15, "Nb 4d": 0.39, "Se 4p": 0.078, "S 3p": 0.061}}, "ground_state": {"method": "r²SCAN+rVV10", "program": "our DFT code", "energy_above_hull_meV_per_atom": 22, "magnetic_order": "none"}, "notes_on_the_results": {"notes": ["Part of Nb 4d lies far down, among the s bands, which pull its lower mark down to −9.5 eV, and can pull its centre too, which comes out at −3.41 eV, so neither is given as a value.", "Within 1.5 eV of the Fermi level the density of states, per eV and atom and averaged over about 0.1 eV, is highest (1.57) at −1.30 eV. It stays above half of that from −1.98 to −1.02 eV, which reaches beyond those 1.5 eV. Within 1.5 eV of the Fermi level it is lowest (0.13) at +0.30 eV."]}, "run_times": {"this_property": ["Our DFT code, r²SCAN+rVV10 single point with density of states (9 atoms, 11×11×11 k-mesh, 21×21×21 k-mesh for the density of states): 2.6 min on 16 vCPUs (AMD EPYC)."]}}